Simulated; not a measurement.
{"fragment": "CH3CH(C)NCHC", "formula": "C5H5N", "face": "Ni(111)", "about": "Part of a network of reactions for the thermal atomic layer deposition of Ni on itself. The slab was cut from the crystal at rev-vdW-DF2's lattice (a = 3.497 Å), and is 6.1 Å thick, with its lowest 50% of atoms held. It's a magnet in rev-vdW-DF2, with up to 0.7 μB on an atom, and the learned potentials that proposed its structures take no spin. In rev-vdW-DF2's tests of this slab with Cl, CO and an adatom, a finer k-mesh than the energies' moved an energy of adsorption by up to 0.01 eV (0.8%), a wider cell (where the site was the same) by 0.007 eV (0.4%), and more held layers by 0.01 eV (0.6%), where the percentages are of those energies' mean size. r²SCAN+rVV10 makes the clean slab a stronger magnet than rev-vdW-DF2 does (0.81 μB an atom against 0.65), and can stand apart on it: counted from CH₄ and H₂, it puts a C atom 0.48 eV higher, against at most 0.13 on the pure metals without spin.", "method": "Plane-wave PAW DFT. rev-vdW-DF2 made the structures and vibrations, from starts that learned potentials proposed, and r²SCAN+rVV10, optB88-vdW and RPBE are single points on those structures. optB88-vdW is close kin to rev-vdW-DF2, so their agreement shows little, and RPBE has no dispersion, so it binds large fragments too weakly. A star marks what is adsorbed. Each fragment is alone in its cell on a clean face, where a film that grows is crowded and rough. Energies are electronic, with no zero-point energy unless they say so. The slab is Ni64, with its lowest 32 atoms held, in a cell of 0.85 nm² by 25 Å, with a dipole correction. Its k-mesh is 2×2 shifted for structures and 3×3 shifted for energies, which are extrapolated from a Gaussian smearing of 0.2 eV. Each energy had a search for lower electronic states. rev-vdW-DF2's also tested for a magnet, and the other methods have spin only where it found one. Free molecules and solids were relaxed in rev-vdW-DF2 too, in cells and meshes of their own, and each method has one cutoff for them and the slab. Atoms count as bonded within 1.22 times the sum of their covalent radii plus 0.1 Å, and hollows of different stacking aren't told apart. Wavenumbers are with the slab held still, so by the reduced mass the stretch of a bond to one of its atoms is too low, by up to about half where that atom is much the lighter.", "search": "The learned potential PET-MAD relaxed 112 starts, which were made by docking it at random sites. It then tried 96 changes to the lowest. Another learned potential relaxed 144 more starts. DFT relaxed 5 of the proposed structures.", "known_errors": ["Against 9 binding energies of H, O and small molecules on Ru, Rh and Ir, derived from measurements, the mean absolute error was 0.33 eV (29% of the mean size) in rev-vdW-DF2, 0.49 (43%) in r²SCAN+rVV10, 0.33 (29%) in optB88-vdW and 0.29 (25%) in RPBE. In rev-vdW-DF2, all of them were too strong. RPBE's error is mostly that of NH₃ and two alkanes, which it binds too weakly or not at all. In rev-vdW-DF2, 7 differences between them of over 0.2 eV (0.61 on average) were 25% off, and 100% had the right sign. So rev-vdW-DF2 missed our pass mark (0.2 eV and 25%, with differences under 50% off and 85% right in sign). Trends between faces are barely tested. No measured case had a halogen, a precursor or a large ligand, or was on Mo or a compound.", "A random 75 early fragments were searched again, about three times as hard and from another seed. In rev-vdW-DF2 that found a state over 0.1 eV lower (3% of a mean formation energy) in 6 of them, by at most 0.8 eV. The larger ones among them had had about 50 to 65 starts on PET-MAD, where later ones have 112."], "first_starts_that_became_something_else_on_PET-MAD": {"cyclo[CCH(CH3)N(CHC)]*": 4, "cyclo[CCCH(CH3)NCH]*": 3, "CH3CHN(C)CHC*": 2, "CH3CH(C)NCCH*": 2, "others": 6}, "formation_energy_eV": {"reaction": "5 CH4(g) + NH3(g) → CH3CH(C)NCHC* + 9 H2(g)", "rev-vdW-DF2": 5.73, "r²SCAN+rVV10": 6.66, "optB88-vdW": 5.72, "RPBE": 7.64, "range": "1.92 eV, 30% of their mean size (0.94 eV without RPBE)", "signs": "agree"}, "in_rev-vdW-DF2": {"bonded": "C to 3 Ni (×2)", "bonds_to_the_slab_Å": {"C1–Ni(s)": [1.84, 1.85, 1.87], "C7–Ni(s)": [1.84, 1.85, 1.87]}, "own_bonds_Å": {"C1–C2": 1.45, "C2–N4": 1.29, "N4–C5": 1.46, "C5–C7": 1.5, "C5–C8": 1.54}, "bader_charge_e": -0.68, "bader_charges_e": {"C1": -0.44, "C2": 0.66, "N4": -1.02, "C5": 0.35, "C7": -0.42, "C8": 0.03}, "work_function_eV": {"clean": 5.33, "with_it": 5.08}, "d_band_centre_of_the_bonded_atoms_when_clean_eV": -1.46, "moment_of_the_cell_μB": {"clean": 41.45, "with_it": 38.68}, "largest_move_of_a_slab_atom_Å": 0.14, "wavenumbers_cm-1": "70 91 159 231 250 285 344 401 420 471 526 569 614 757 813 877 926 1006 1016 1101 1108 1200 1225 1303 1340 1426 1432 1530 2882 2946 2986 3021 3037", "poses_and_their_eV_above_it_on_the_structures_mesh": [["C to 3 Ni (×2)", 0.0], ["C to 3 Ni (×2)", 0.06], ["C to 3 Ni (×2)", 0.1], ["C to 3 Ni (×2); C to 1 Ni; N to 1 Ni", 0.22], ["C to 3 Ni (×2); C to 1 Ni; N to 1 Ni", 0.26]], "structure_Å": "C1 0.00 0.00 1.25; C2 0.23 -0.02 2.68; H3 -0.12 0.86 3.25; N4 0.81 -0.95 3.36; C5 1.31 -2.18 2.76; H6 2.36 -2.26 3.09; C7 1.29 -2.26 1.27; C8 0.54 -3.36 3.40; H9 0.98 -4.31 3.07; H10 0.60 -3.28 4.49; H11 -0.51 -3.33 3.08; Ni(s) 1.26 0.69 0.07; Ni(s) -1.26 0.66 0.08; Ni(s) 0.01 -1.50 0.14; Ni(s) 2.51 -1.51 0.08; Ni(s) 1.25 -3.66 0.08"}, "run_times": ["a search for a fragment's poses with the learned potential PET-MAD (75 atoms): 432 s on 16 vCPUs (AMD EPYC).", "relaxations with a learned potential, and not DFT (75 atoms): 26 s on one shared H100.", "rev-vdW-DF2 relaxation of a slab, 6 runs (64 to 75 atoms): 78 to 339 s each on 16 vCPUs (AMD EPYC, Intel Xeon).", "rev-vdW-DF2 single point on a slab, with a search for lower electronic states, 3 runs (64 to 75 atoms): 123 to 237 s each on 16 vCPUs (AMD EPYC, Intel Xeon).", "r²SCAN+rVV10 single point on a slab, with a search for lower electronic states, 2 runs (64 to 75 atoms): 497 to 859 s each on 16 vCPUs (AMD EPYC).", "optB88-vdW single point on a slab, with a search for lower electronic states, 2 runs (64 to 75 atoms): 168 to 463 s each on 16 vCPUs (AMD EPYC, Intel Xeon).", "RPBE single point on a slab, with a search for lower electronic states, 2 runs (64 to 75 atoms): 145 to 187 s each on 16 vCPUs (AMD EPYC, Intel Xeon).", "rev-vdW-DF2 force constants of an adsorbate by finite differences in the DFT code, 2 runs (75 atoms): 987 to 2,475 s each on 16 vCPUs (AMD EPYC, Intel Xeon)."]}